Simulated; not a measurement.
{"material": "NiSb2", "space_group": "Pnnm (58)", "method": "Plane-wave PAW DFT in our DFT code, on a perfect, fully ordered crystal, which may really be disordered, or stable only at another pressure or temperature. The main method, r²SCAN, relaxed it at 0 K within its space group, and searched its primitive cell for a lower electronic or magnetic state. Its Fermi surface is in r²SCAN, PBEsol, LAK (the meta-GGA of Lebeda, Aschebrock and Kümmel), HSE06 and r²SCAN with spin–orbit coupling, all from that structure and any moments, with no further search. Spin–orbit coupling is left out unless it's named. The interpolated bands were cut into sheets at a row of energies, for a thermal mean at 295 K, and Chambers's formula was summed over the electrons' semiclassical orbits on them, without magnetic breakdown. Except in any section on phonons, the scattering isn't calculated. Every state is assumed to have either the same mean free path λ or the same relaxation time, whose size then cancels from the weak-field Hall coefficient. In r²SCAN, PBEsol, LAK, HSE06 and r²SCAN with spin–orbit coupling the sheets are the program's coarser ones, since the run with the usual ones failed. The Hall tensors for assumed scattering in r²SCAN, PBEsol, LAK, HSE06 and r²SCAN with spin–orbit coupling, at 295 K, and any bands' parts of them, come instead from further runs, in which our own code summed the weak-field limit of Chambers's formula over the sheets' triangles, with no orbits. Those sheets were cut at the usual accuracy, though in LAK, HSE06 and r²SCAN with spin–orbit coupling without the program's optional refinement.", "definitions": "The Hall tensor R is that of E = (R B) × J, and is negative for electrons. Its mean is a third of its trace. The Hall density is 1/|eR|, from that mean, and counts the carriers only for a single round pocket. ρλ is the resistivity times an equal path, and its mean is that of the mean conductivity. The Hall mobility is the size of the mean R over the mean resistivity, so in an anisotropic metal it mixes directions. It's left out where the anisotropy is extreme, or puts it above the mobility for every choice of axes. The ballistic conductance is per area of the named plane. x lies along a, y in the plane of a and b, and z at right angles to both.", "tests": "Our tests, as shares of a Hall tensor's largest component (or of 0.5e-10 m³/C, if that is more), for assumed scattering: in the main method, finer meshes and sheets moved about 4,000 metals' tensors at 0 K by a median 0.3%, about one in 100 by over 10%, and the worst by 56%. Our own sum over the triangles stands in for the orbits where the usual sheets failed, where ρλ differs over tenfold between directions, or where the tensors at 0 and 295 K lie very far apart. In PBEsol, VASP with BoltzTraP2 repeated 131 cells of up to 8 atoms within a median 2.5% for equal paths and 5% for equal times, though a tenth were over about 20% off, and the worst 73%. The finer settings moved the mean transverse magnetoresistance at 100 T nm by a median 0.3% of itself and up to 20%, where it's over 0.001%. HSE06's k-mesh is twice as coarse as the others', and neither it nor the phonons' meshes were tested.", "lab_check": "Our Hall coefficients missed their lab check, which was fixed beforehand for equal paths. In 15 nonmagnetic compounds at room temperature, two of them silicides and none an aluminide, the main method's differed from the measured ones by a median 59%, with one sign wrong, and 5 of 14 elements' signs were wrong too. For equal times the compounds' differed by 57%, with no sign wrong. With the phonons' own scattering they differed by 39%, with no sign wrong, in the 14 that gave a value. Most of the measurements are of films or were read off figures, and three doubtful ones were left out. Other studies of three of our worst misses, which we looked for only afterwards, differ from those used by up to tenfold and lie nearer to ours, so these figures may overstate our errors up to twofold.", "series": ["The Ni–Sb system: Hall coefficients"], "doubts": ["Some of these results are doubtful; see the notes after them."], "with_the_phonons'_scattering": "Its phonons weren't calculated, so its stability is unchecked too.", "Hall_coefficient_at_295_K_for_assumed_scattering_1e-10_m3_C": {"r²SCAN": {"equal_mean_free_paths": {"field along a": -1.09, "field along b": 1.62, "field along c": -2.69, "mean": -0.722}, "equal_relaxation_times": {"field along a": 1.73, "field along b": 2.84, "field along c": -0.394, "mean": 1.39}}, "PBEsol": {"equal_mean_free_paths": {"field along a": -0.62, "field along b": 1.21, "field along c": -1.57, "mean": -0.328}, "equal_relaxation_times": {"field along a": 1.35, "field along b": 2.46, "field along c": -0.301, "mean": 1.17}}, "LAK": {"equal_mean_free_paths": {"field along a": -1.31, "field along b": 1.85, "field along c": -3.67, "mean": -1.04}, "equal_relaxation_times": {"field along a": 2.24, "field along b": 3.12, "field along c": -0.268, "mean": 1.7}}, "HSE06": {"equal_mean_free_paths": {"field along a": -1.24, "field along b": 1.61, "field along c": -3.64, "mean": -1.09}, "equal_relaxation_times": {"field along a": 1.43, "field along b": 2.81, "field along c": -1.1, "mean": 1.05}}, "r²SCAN with spin–orbit coupling": {"equal_mean_free_paths": {"field along a": -1.46, "field along b": 0.232, "field along c": -2.43, "mean": -1.22}, "equal_relaxation_times": {"field along a": 1.46, "field along b": 1.76, "field along c": -0.567, "mean": 0.886}}}, "its_mean_for_equal_paths": {"sign": "All 5 methods with a value have it negative, though they share that assumption.", "range_across_methods_1e-10_m3_C": 0.892, "as_percent_of_their_mean_size": 100.0, "equal_times_give_the_opposite_sign_in": ["r²SCAN", "PBEsol", "LAK", "HSE06", "r²SCAN with spin–orbit coupling"]}, "by_band_in_r²SCAN_for_equal_paths": {"about": "The bands near the Fermi level, upwards in energy, but for those with next to no part. Two that a screw axis sticks together on a face of the zone count as one.", "bands": [{"percent_of_the_conductivity": 0.8, "part_of_the_mean_Hall_coefficient_1e-10_m3_C": 0.372}, {"percent_of_the_conductivity": 49.6, "part_of_the_mean_Hall_coefficient_1e-10_m3_C": 1.81}, {"percent_of_the_conductivity": 49.7, "part_of_the_mean_Hall_coefficient_1e-10_m3_C": -2.9}]}, "magnetoresistance": {"about": "The rise of the resistivity in a field, in % and to no finer than 0.001, for equal paths. It depends only on the field times the path. A mean is over fields and currents along x, y and z. These values have no lab check.", "transverse_mean": {"r²SCAN": {"100 T nm": 1.3, "1000 T nm": 41.0}, "PBEsol": {"100 T nm": 1.5, "1000 T nm": 41.0}, "LAK": {"100 T nm": 1.3, "1000 T nm": 41.0}, "HSE06": {"100 T nm": 1.3, "1000 T nm": 41.0}, "r²SCAN with spin–orbit coupling": {"100 T nm": 1.5, "1000 T nm": 46.0}}, "longitudinal_mean": {"r²SCAN": {"100 T nm": 0.61, "1000 T nm": 15.0}, "PBEsol": {"100 T nm": 0.69, "1000 T nm": 17.0}, "LAK": {"100 T nm": 0.6, "1000 T nm": 13.0}, "HSE06": {"100 T nm": 0.61, "1000 T nm": 15.0}, "r²SCAN with spin–orbit coupling": {"100 T nm": 0.56, "1000 T nm": 13.0}}, "in_r²SCAN_at_100_T_nm": {"field along x": {"current along x": 0.74, "current along y": 1.0, "current along z": 0.8}, "field along y": {"current along x": 2.3, "current along y": 0.72, "current along z": 1.6}, "field along z": {"current along x": 1.2, "current along y": 1.0, "current along z": 0.39}}}, "Fermi_surface": {"r²SCAN": {"rho_lambda_1e-16_ohm_m2": {"along a": 14.7, "along b": 17.0, "along c": 13.2, "mean": 14.8}, "mean_speed_1e5_m_s": 7.15, "ballistic_conductance_1e15_S_m2": {"(001)": 0.533, "(100)": 0.496, "(010)": 0.459, "(110)": 0.493, "(101)": 0.541, "(011)": 0.516, "(111)": 0.527}}, "PBEsol": {"rho_lambda_1e-16_ohm_m2": {"along a": 13.2, "along b": 16.4, "along c": 12.2, "mean": 13.7}, "mean_speed_1e5_m_s": 7.04, "ballistic_conductance_1e15_S_m2": {"(001)": 0.577, "(100)": 0.55, "(010)": 0.485, "(110)": 0.532, "(101)": 0.588, "(011)": 0.556, "(111)": 0.569}}, "LAK": {"rho_lambda_1e-16_ohm_m2": {"along a": 16.3, "along b": 17.5, "along c": 14.2, "mean": 15.9}, "mean_speed_1e5_m_s": 7.08, "ballistic_conductance_1e15_S_m2": {"(001)": 0.496, "(100)": 0.449, "(010)": 0.438, "(110)": 0.459, "(101)": 0.502, "(011)": 0.483, "(111)": 0.491}}, "HSE06": {"rho_lambda_1e-16_ohm_m2": {"along a": 14.8, "along b": 17.0, "along c": 13.1, "mean": 14.8}, "mean_speed_1e5_m_s": 8.38, "ballistic_conductance_1e15_S_m2": {"(001)": 0.534, "(100)": 0.493, "(010)": 0.458, "(110)": 0.49, "(101)": 0.544, "(011)": 0.517, "(111)": 0.529}}, "r²SCAN with spin–orbit coupling": {"rho_lambda_1e-16_ohm_m2": {"along a": 16.1, "along b": 17.5, "along c": 13.5, "mean": 15.5}, "mean_speed_1e5_m_s": 6.78, "ballistic_conductance_1e15_S_m2": {"(001)": 0.514, "(100)": 0.455, "(010)": 0.442, "(110)": 0.462, "(101)": 0.521, "(011)": 0.498, "(111)": 0.506}}}, "at_0_K": {"Hall_coefficient_1e-10_m3_C": {"r²SCAN": {"equal_mean_free_paths": {"field along a": -0.898, "field along b": 1.86, "field along c": -1.12, "mean": -0.052}, "equal_relaxation_times": {"field along a": 1.74, "field along b": 2.86, "field along c": -0.402, "mean": 1.4}}}, "largest_change_of_a_component_with_finer_meshes_and_sheets_in_r²SCAN": {"equal_mean_free_paths": {"1e-10_m3_C": 0.054, "percent_of_the_largest_component": 2.9}, "equal_relaxation_times": {"1e-10_m3_C": 0.002, "percent_of_the_largest_component": 0.1}}}, "copper_calculated_likewise": {"Hall_coefficient_at_295_K_1e-10_m3_C": {"with_the_phonons'_scattering": {"r²SCAN": -0.399, "PBEsol": -0.389, "RPBE": -0.477}, "equal_mean_free_paths": {"r²SCAN": -0.357, "PBEsol": -0.358, "LAK": -0.35, "HSE06": -0.375}, "equal_relaxation_times": {"r²SCAN": -0.452, "PBEsol": -0.453, "LAK": -0.444, "HSE06": -0.472}}, "transverse_magnetoresistance_at_100_T_nm_percent": {"r²SCAN": 0.027, "PBEsol": 0.027, "LAK": 0.027, "HSE06": 0.028}}, "structure_in_r²SCAN": {"conventional_cell": {"lengths_A": [5.1865, 6.311, 3.8749], "angles_deg": [90.0, 90.0, 90.0]}, "primitive_vectors_A": [[5.1865, 0.0, 0.0], [0.0, 6.311, 0.0], [0.0, 0.0, 3.8749]], "fractional_sites": [["Ni", 0.0, 0.0, 0.0], ["Ni", 0.5, 0.5, 0.5], ["Sb", 0.2199, 0.3598, 0.0], ["Sb", 0.7801, 0.6402, 0.0], ["Sb", 0.2801, 0.8598, 0.5], ["Sb", 0.7199, 0.1402, 0.5]]}, "notes_on_the_results": {"doubts": ["The mean Hall coefficient's sign depends on the scattering: r²SCAN's for equal paths is the opposite of that for equal times, and so may be wrong.", "In r²SCAN its bands' parts of the mean Hall coefficient for equal paths nearly cancel, so unequal scattering could change even its sign."]}, "run_times": ["r²SCAN relaxation of the crystal, with a search for lower electronic states, in our DFT code (6 atoms): 235 s on 32 vCPUs (Intel Xeon).", "r²SCAN Fermi sheets at 295 K, with their orbits in a magnetic field, in our DFT code, in which at least one calculation stopped for want of memory: 80 s on 16 vCPUs (Intel Xeon).", "r²SCAN Fermi sheets at 295 K, with their orbits in a magnetic field, in our DFT code (6 atoms): 138 s on 16 vCPUs (Intel Xeon).", "r²SCAN Fermi sheets at 0 K, with their orbits in a magnetic field, in our DFT code, 2 runs (6 atoms): 35 to 38 s each on 16 vCPUs (AMD EPYC, Intel Xeon).", "PBEsol Fermi sheets at 295 K, with their orbits in a magnetic field, in our DFT code, in which at least one calculation stopped for want of memory: 30 s on 16 vCPUs (AMD EPYC).", "PBEsol Fermi sheets at 295 K, with their orbits in a magnetic field, in our DFT code (6 atoms): 150 s on 16 vCPUs (Intel Xeon).", "LAK Fermi sheets at 295 K, with their orbits in a magnetic field, in our DFT code, in which at least one calculation stopped for want of memory: 87 s on 16 vCPUs (Intel Xeon).", "LAK Fermi sheets at 295 K, with their orbits in a magnetic field, in our DFT code (6 atoms): 193 s on 16 vCPUs (Intel Xeon).", "HSE06 Fermi sheets at 295 K, with their orbits in a magnetic field, in our DFT code, in which at least one calculation stopped for want of memory: 247 s on 16 vCPUs (Intel Xeon).", "HSE06 Fermi sheets at 295 K, with their orbits in a magnetic field, in our DFT code (6 atoms): 125 s on 16 vCPUs (Intel Xeon).", "r²SCAN with spin–orbit coupling Fermi sheets at 295 K, with their orbits in a magnetic field, in our DFT code, in which at least one calculation stopped for want of memory: 166 s on 16 vCPUs (AMD EPYC).", "r²SCAN with spin–orbit coupling Fermi sheets at 295 K, with their orbits in a magnetic field, in our DFT code (6 atoms): 69 s on 16 vCPUs (Intel Xeon).", "r²SCAN Fermi sheets at 295 K, for the sum over their triangles, in our DFT code (6 atoms): 215 s on 16 vCPUs (AMD EPYC).", "PBEsol Fermi sheets at 295 K, for the sum over their triangles, in our DFT code, 2 runs (6 atoms): 52 to 978 s each on 16 vCPUs (AMD EPYC).", "LAK Fermi sheets at 295 K, for the sum over their triangles, in our DFT code (6 atoms): 384 s on 16 vCPUs (Intel Xeon).", "HSE06 Fermi sheets at 295 K, for the sum over their triangles, in our DFT code (6 atoms): 108 s on 16 vCPUs (Intel Xeon).", "r²SCAN with spin–orbit coupling Fermi sheets at 295 K, for the sum over their triangles, in our DFT code (6 atoms): 141 s on 16 vCPUs (Intel Xeon)."]}